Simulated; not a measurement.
{"step": "AlH2(N(CH3)2)* → AlH(N(CH3)2)* + H*", "face": "RuAl(110)", "about": "Part of a network of reactions for the thermal atomic layer deposition of RuAl on itself. The slab was cut from the crystal at rev-vdW-DF2's lattice (a = 2.993 Å), and is 6.3 Å thick, with its lowest 50% of atoms held and Al and Ru outermost. In rev-vdW-DF2 its surface energy is 42% above that of the lowest face that was tried, (100), at chemical potentials midway between those of the film's equilibria with its two neighbouring solids. In rev-vdW-DF2's tests of this slab with Cl, CO and an adatom, a finer k-mesh than the energies' moved an energy of adsorption by up to 0.007 eV (0.4%), a wider cell (where the site was the same) by 0.01 eV (0.6%), and more held layers by 0.05 eV (2.7%), where the percentages are of those energies' mean size. The clean slab has no moment in rev-vdW-DF2, but r²SCAN+rVV10 has a magnetic state that is 1 meV an atom lower, which isn't used.", "method": "Plane-wave PAW DFT in our DFT code. rev-vdW-DF2 made the structures and vibrations, from starts that learned potentials proposed, and r²SCAN+rVV10, optB88-vdW and RPBE are single points on those structures. optB88-vdW is close kin to rev-vdW-DF2, so their agreement shows little, and RPBE has no dispersion, so it binds large fragments too weakly. A star marks what is adsorbed. Each fragment is alone in its cell on a clean face, where a film that grows is crowded and rough. Energies are electronic, with no zero-point energy unless they say so. The slab is Al32Ru32, with its lowest 32 atoms held, in a cell of 1.01 nm² by 25 Å, with a dipole correction. Its k-mesh is 2×2 shifted for structures and 3×3 for energies, which are extrapolated from a Gaussian smearing of 0.2 eV. Each energy had a search for lower electronic states. rev-vdW-DF2's also tested for a magnet, and the other methods have spin only where it found one. Wavenumbers are with the slab held still, so by the reduced mass the stretch of a bond to one of its atoms is too low, by up to about half where that atom is much the lighter. Reactants and products are each at their lowest found, and apart, from runs that aren't among those timed here. Free molecules and solids were relaxed in rev-vdW-DF2 too, in cells and meshes of their own, and each method has one cutoff for them and the slab. Atoms count as bonded within 1.22 times the sum of their covalent radii plus 0.1 Å, and hollows of different stacking aren't told apart.", "search": "The learned potential PET-MAD began 18 scans and 40 guesses with the bonds half made, and refined the lowest, which it also tried at 24 other places. Another learned potential climbed from 32 copies of the lowest tops. DFT tried 2 of the lowest paths, and a lower one may exist. Moves between sites and conformers are taken to be faster than the step. One calculator jumped between all these structures, which is the likely cause of any warning on its trajectory's energy.", "known_errors": ["Against 15 barriers of small molecules on Ru, Rh, Ir and NiAl, derived from measurements (three are those of functionals that match molecular beams, one of them RPBE), the mean absolute error was 0.41 eV (46% of the mean size) in rev-vdW-DF2, 0.50 (55%) in r²SCAN+rVV10, 0.35 (39%) in optB88-vdW and 0.16 (18%) in RPBE. On average rev-vdW-DF2 put the 7 from the gas 0.56 eV (77%) too low, the 5 splittings on the surface 0.29 eV (31%) too low and the 3 recombinations 0.28 eV (22%) too high. In rev-vdW-DF2, 29 differences between them of over 0.2 eV (0.87 on average) were 58% off, and 86% had the right sign. So rev-vdW-DF2 missed our pass mark (0.2 eV and 25%, with differences under 50% off and 85% right in sign). RPBE met it. Trends between faces are barely tested. No measured case had a halogen, a precursor or a large ligand, or was on Mo or a silicide.", "In all 26 whole reactions that were checked against tabulated enthalpies (of metal halides, carbonyls and RuO₄), all four methods put the way from the gaseous precursor to the film too far uphill, by a mean 1.6 to 1.9 eV a molecule (47% to 57% of the mean size). Their spread doesn't show this error, and how it's shared among the steps is unknown.", "A random 162 steps were searched again on PET-MAD alone, about three times as hard and from another seed. In rev-vdW-DF2 its top was over 0.1 eV lower (about 14% of a typical barrier) in 24, and that much higher in 11. Only 10 of the lower ones were converged saddles that lead to the products, and those were at most 0.5 eV lower.", "As a test of the program alone, VASP made r²SCAN+rVV10 single points on the same structures for 1099 steps of smaller fragments without spin. Its barriers differed from our DFT code's by a mean 0.004 eV (0.6% of their mean size), and by at most 0.03."], "outcome": "The top is a saddle that was converged on DFT's forces, with a negative curvature along its mode. DFT relaxations from its two sides gave the structures before and after it. Those could stop at 0.05 eV/Å, so either may be a shelf and no true minimum.", "top_above_the_reactants_eV": {"rev-vdW-DF2": 0.04, "r²SCAN+rVV10": 0.05, "optB88-vdW": 0.05, "RPBE": 0.05, "range": "0.01 eV, of values near zero (0.01 eV without RPBE)"}, "top_above_the_free_molecule_eV": {"rev-vdW-DF2": -3.78, "r²SCAN+rVV10": -4.27, "optB88-vdW": -3.62, "RPBE": -3.11, "range": "1.16 eV, 31% of their mean size (0.65 eV without RPBE)", "signs": "agree"}, "reaction_energy_eV": {"rev-vdW-DF2": 0.06, "r²SCAN+rVV10": 0.03, "optB88-vdW": 0.07, "RPBE": 0.07, "range": "0.04 eV, of values near zero (0.04 eV without RPBE)", "signs": "too near zero to tell"}, "rates": {"about": "By transition-state theory, at kT/h over the highest in free energy of the top and the two sides, with no tunnelling, diffusion or count of equivalent paths. Where two fragments meet, a constant is per site, and is to be multiplied by both coverages. The adsorbate's atoms vibrate harmonically on a rigid slab, with imaginary modes and those under 50 cm⁻¹ raised to that, which understates the entropy of what is loosely bound.", "°C": [200, 300, 400], "forward": {"rev-vdW-DF2_zero_point_change_to_the_top_eV": -0.04, "rev-vdW-DF2_prefactor_over_the_top_at_300_°C_per_s": "1.3e+13", "log10_rate_constant_per_s": {"rev-vdW-DF2": [12.4, 12.5, 12.7], "r²SCAN+rVV10": [12.7, 12.8, 12.9], "optB88-vdW": [12.3, 12.4, 12.6], "RPBE": [12.2, 12.4, 12.5], "range": [0.5, 0.4, 0.4], "range_without_RPBE": [0.4, 0.4, 0.3]}}, "backward": "In every method its free energy only falls, so it's at the theory's ceiling of kT/h, about 1e13 per s.", "from_the_gas": {"about": "Of an ideal gas that is trapped at every collision, and then either leaves or takes this step, on 15 sites a nm².", "collisions_per_site_and_s_at_10_Pa": [9400.0, 8600.0, 7900.0], "log10_chance_per_collision": {"rev-vdW-DF2": [0.0, 0.0, 0.0], "r²SCAN+rVV10": [0.0, 0.0, 0.0], "optB88-vdW": [0.0, 0.0, 0.0], "RPBE": [0.0, 0.0, 0.0], "range": [0.0, 0.0, 0.0], "range_without_RPBE": [0.0, 0.0, 0.0]}}}, "in_rev-vdW-DF2": {"apart": {"AlH2(N(CH3)2)*": "Al to 2 Al and 2 Ru; H to 1 Ru (×2)", "AlH(N(CH3)2)*": "Al to 2 Al and 2 Ru; H to 1 Ru", "H*": "H to 2 Ru"}, "along_the_path": {"before": {"eV_against_the_top_on_the_structures_mesh": -0.04, "parting_Al1–H12_Å": 1.98, "bonded": "Al to 2 Al and 2 Ru; H to 1 Ru (×2)"}, "top": {"eV_against_the_top_on_the_structures_mesh": 0.0, "parting_Al1–H12_Å": 2.46, "bonded": "Al to 2 Al and 2 Ru; H to 1 Ru (×2)"}, "after": {"eV_against_the_top_on_the_structures_mesh": -0.1, "parting_Al1–H12_Å": 3.08, "bonded": "Al to 2 Al and 2 Ru; H to 1 Ru; H to 2 Ru"}}, "at_the_top": {"bonds_to_the_slab_Å": {"Al1–Ru(s)": [2.44, 2.47], "Al1–Al(s)": [2.89, 2.89], "H11–Ru(s)": [1.67], "H12–Ru(s)": [1.66]}, "own_bonds_Å": {"Al1–N6": 1.79, "C2–N6": 1.45, "N6–C7": 1.45, "Al1–H11": 1.96}, "bader_charge_e": 0.63, "bader_charges_e": {"Al1": 1.95, "C2": 0.35, "N6": -1.42, "C7": 0.35}, "work_function_eV": {"clean": 4.91, "with_it": 4.56}, "d_band_centre_of_the_bonded_atoms_when_clean_eV": -0.83, "largest_move_of_a_slab_atom_Å": 0.15, "wavenumbers_cm-1": "392i 23 43 61 137 168 186 190 203 232 253 287 295 390 647 678 980 1054 1077 1124 1154 1259 1397 1421 1422 1430 1448 1468 1753 1757 2867 2872 2894 2905 2991 2992", "structure_Å": "Al1 0.00 0.00 1.97; C2 0.63 0.88 4.62; H3 1.36 0.38 5.28; H4 1.17 1.64 4.03; H5 -0.10 1.41 5.27; N6 -0.05 -0.07 3.75; C7 -0.77 -1.08 4.50; H8 -1.27 -1.79 3.82; H9 -1.55 -0.63 5.15; H10 -0.09 -1.66 5.15; H11 1.13 1.59 1.73; H12 -1.28 -2.05 1.48; Al(s) -1.68 1.25 -0.03; Al(s) 1.74 -1.17 -0.03; Ru(s) -0.89 -1.25 0.07; Ru(s) 0.93 1.31 0.09"}}, "notes": ["No barrier was sought between the gas and its adsorbed state."], "run_times": ["a search for a fragment's poses with the learned potential PET-MAD (76 atoms): 636 s on 16 vCPUs (Intel Xeon).", "a search for a step's saddles with the learned potential PET-MAD (76 atoms): 447 s on 16 vCPUs (AMD EPYC).", "rev-vdW-DF2 search for a saddle and its ends in our DFT code, with the learned potential PET-MAD choosing the steps (76 atoms): 294 s on 16 vCPUs (AMD EPYC).", "rev-vdW-DF2 relaxation of a slab in our DFT code (64 atoms): 22 s on 16 vCPUs (AMD EPYC).", "rev-vdW-DF2 single point on a slab in our DFT code, with a search for lower electronic states, 3 runs (64 to 76 atoms): 15 to 615 s each on 16 vCPUs (AMD EPYC, Intel Xeon).", "r²SCAN+rVV10 single point on a slab in our DFT code, with a search for lower electronic states, 2 runs (64 to 76 atoms): 202 to 217 s each on 16 vCPUs (Intel Xeon).", "optB88-vdW single point on a slab in our DFT code, with a search for lower electronic states, 2 runs (64 to 76 atoms): 29 to 35 s each on 16 vCPUs (AMD EPYC).", "RPBE single point on a slab in our DFT code, with a search for lower electronic states, 2 runs (64 to 76 atoms): 24 s each on 16 vCPUs (AMD EPYC).", "searches for saddles and their ends with a learned potential, and not DFT (76 atoms): 36 s on one shared H100.", "rev-vdW-DF2 force constants of an adsorbate by finite differences in our DFT code, 2 runs (76 atoms): 395 to 406 s each on 16 vCPUs (AMD EPYC)."]}